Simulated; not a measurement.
{"formula": "LaAlH6", "space_group": "R-3m", "property": "dielectric response", "method": {"name": "r²SCAN perturbation theory, at 0 K", "program": "dft", "known_error": "In our tests against measurements, in r²SCAN, electronic permittivities of main-group and closed-shell compounds were typically 4% too high (65 crystals)."}, "notes": ["The indices and the reflectance, at normal incidence, hold well below the gap and above the vibrations, and the polarisability is by Clausius and Mossotti's relation. A single permittivity is a mean over directions, and the single index and the reflectance follow from the mean electronic permittivity. The principal indices are listed lowest first, and the birefringence is their spread.", "Tensors have x along a and y in the plane of a and b, and a Born tensor is that of the atom at its site's listed position, with a row for each direction of the field.", "The listed frequencies are harmonic, at Γ and transverse, with each degenerate set given once, and a negative one is imaginary. Stability away from Γ wasn't calculated.", "The remaining notes are on the crystal's structure and ground state.", "The gap in r²SCAN is typically 20 to 30% too narrow, by our tests."], "caution": "Some of these results are doubtful; see the notes after them.", "structure": {"cell": {"a": 6.522, "c": 6.298}, "sites": [["La", "3a", 0, 0, 0], ["Al", "3b", 0, 0, 0.5], ["H", "18h", 0.1175, 0.8825, 0.6741]], "relaxed_in": "r²SCAN", "starting_structure": "a calculated one from the Materials Project"}, "values": {"static_permittivity": null, "electronic_permittivity": 5.54, "ionic_permittivity": null, "refractive_index": 2.35, "principal_refractive_indices": [2.342, 2.342, 2.375], "birefringence": 0.033, "reflectance_below_the_gap": 0.163, "electronic_polarisability_Å3_per_formula_unit": 11.1, "static_permittivity_tensor": null, "electronic_permittivity_tensor": [[5.49, 0, 0], [0, 5.49, 0], [0, 0, 5.64]], "born_charges_e": [{"site": "La", "mean": 3.94, "tensor": [[3.89, 0, 0], [0, 3.89, 0], [0, 0, 4.03]]}, {"site": "Al", "mean": 2.44, "tensor": [[2.23, 0, 0], [0, 2.23, 0], [0, 0, 2.85]]}, {"site": "H", "mean": -1.06, "tensor": [[-1.23, 0.36, -0.02], [0.36, -0.81, 0.01], [0.07, -0.04, -1.15]]}], "infrared_active_frequencies_cm-1": [204, 297, 682, 772, 892, 1405, 1527], "permittivity_that_each_adds": null, "other_optical_frequencies_cm-1": [-143, 772, 772, 984, 1078, 1428, 1685], "highest_polar_longitudinal_frequency_cm-1": 1576}, "ground_state": {"method": "r²SCAN", "program": "dft", "energy_above_hull_meV_per_atom": 0, "magnetic_order": "none"}, "notes_on_the_results": {"notes": ["The static permittivity is too unsure to count as a result. A vibration at Γ is imaginary, at 143i cm⁻¹, so in r²SCAN the crystal would distort, unless zero-point motion or heat holds it. The ions' response holds only at a minimum. Moving the atoms along the vibration at 143i cm⁻¹ would lower the space group to R-3. As calculated, the static permittivity would be 15.2 in the plane of a and b and 17.3 along c, with a mean of 15.9.", "The lowest optical vibration's kinetic energy is 100% H, and the highest one's 100% H.", "The structure's symmetry forbids piezoelectricity."]}, "run_times": {"this_property": ["r²SCAN DFPT Γ-point phonons, permittivity and Born charges with their ground state (8 atoms, 128 k-points, further k-points of its own for the field's response): 19 s on 4 vCPUs (AMD EPYC)."]}}